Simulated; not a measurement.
{"property": "adsorption energy", "adsorbate": "Si2H6", "adsorbate_name": "disilane", "adsorbate_formula": "H6Si2", "surface": "bare CoSi₂(111), ending in a Si–Co–Si trilayer", "series": ["Adsorption of Si2H6 on bare silicides and aluminides, changing the compound"], "definition": "The energy of the slab with one adsorbate, less those of the relaxed clean slab and the free adsorbate, so that a negative one means binding. It has no zero-point, thermal or spin–orbit term.", "method": "Plane-wave PAW DFT, with a dipole correction and Gaussian smearing of 0.2 eV, extrapolated to none. r²SCAN+rVV10 relaxed the slabs at a cutoff of 570 eV with a shifted 3×3 mesh. rev-vdW-DF2 and vdW-DF2 each relaxed the lowest structure and its references again, with no search of its own (so a looser form may be lower in it) and with the slab scaled to its own lattice, at 510 eV (570 for vdW-DF2). The free adsorbate is in a box, at Γ with 0.01 eV of smearing. The DFT code's cutoffs are the middle of a smooth edge, and its single points have its search for lower electronic states. The slab's runs have no spin.", "slab": "The slab was cut from the bulk crystal, with 3 Si–Co–Si trilayers. The lowest is held at the bulk's places. Its cell has 54 Si and 27 Co, and one adsorbate on one side, which is 0.91 per nm².", "search": "The learned potential PET-MAD with D3 and another learned potential proposed poses from 240 starts and 48 further moves. DFT took a few steps in 10 trials, and went on to relax 3. The search was for the whole molecule, and didn't look for its reactions, whose products may lie much lower. Starts were put in contact, so a barrier may lie between the gas and a structure here.", "known_errors": "This sort of face wasn't checked against measurements. On others r²SCAN+rVV10 mostly bound small adsorbates too strongly, with mean errors of 23% for atoms, radicals and CO on bare metals, 31% for other molecules there and 41% on bare conducting compounds. Against the RPA on its own structures, on Cu, Ru, Mo and TiN, r²SCAN+rVV10 bound molecules more strongly by 0.42 eV on average (44%, in 38 cases), and atoms and radicals by 0.45 eV (12%, in 17). rev-vdW-DF2 did so by 21% and 13%. In 70 random cases, two searches that were at least as thorough as this one differed by over 0.05 eV in five (by up to 1.2 eV, or about 50%), and in a sixth only one of them found a minimum with the molecule whole. So a lower structure is missed in a few per cent or more. In 25 cases, 1.3 to 2 times the area moved the energy by 0.02 eV on average (1%), and 0.19 at most. On ten metallic faces two more held layers moved CO's and O's energies by 0.06 eV on average (2%), and by 0.13 at most.", "adsorption_energy_eV": {"r²SCAN+rVV10": -0.32, "rev-vdW-DF2": -0.33, "vdW-DF2": -0.3}, "agreement": "The 3 functionals agree on the sign. They span 0.03 eV, or 9% of r²SCAN+rVV10's value.", "lower_product_from_another_start": {"about": "So in r²SCAN+rVV10 the whole adsorbate is at best metastable. The barrier to this wasn't calculated and may be high, and other products may lie lower.", "binding": "It is split into SiH3 (bonded to the surface's Co) and SiH3 (bonded to the surface's Co and Si). Within the adsorbate 1 Si–Si bond opened.", "energy_from_the_same_zero_eV": {"r²SCAN+rVV10": -2.4, "rev-vdW-DF2": -1.95, "vdW-DF2": -0.54}}, "in_r²SCAN+rVV10": {"geometry": {"about": "A bond here is a distance within 0.4 Å of the sum of two covalent radii, or 0.3 Å with H.", "binding": "No atom of it is within bonding distance of the surface, and it has no ordinary hydrogen bond.", "pair_that_comes_nearest_to_a_bond_ang": {"adsorbate Si to surface Si": 3.84}, "height_of_its_lowest_Si_over_the_outermost_Si_ang": 3.54, "its_most_changed_bonds_free_and_adsorbed_ang": {"Si–Si": [[2.335, 2.342]], "Si–H": [[1.485, 1.487], [1.485, 1.487], [1.485, 1.487], [1.485, 1.487]]}, "largest_move_in_the_slab_but_for_H_ang": {"Co": 0.02}, "shortest_distance_to_its_periodic_images_ang": 6.95}, "parts_of_the_energy_eV": {"straining_the_slab": 0.0, "straining_the_adsorbate": 0.01, "joining_the_two_in_those_shapes": -0.33}, "rVV10's_term_within_the_whole_eV": -0.24, "bader_charges_e": {"warning": "Some basins in these runs were ill defined or lay off the nuclei, so these charges are less sure than usual.", "net_on_the_adsorbate's_atoms": -0.04}, "dipole_of_the_free_adsorbate_debye": 0.0, "work_function_clean_and_covered_eV": [5.33, 5.29], "structure": {"about": "In Å, from the slab's nearest atom, with z along the outward normal.", "cell_ang": [[11.259, 0.0, 0.0], [-5.629, 9.75, 0.0], [0.0, 0.0, 29.0]], "adsorbate": ["Si 2.61 -0.63 3.60", "H 1.96 -0.93 4.90", "H 2.77 0.84 3.48", "H 1.72 -1.10 2.51", "Si 4.70 -1.69 3.54", "H 5.36 -1.55 4.86", "H 5.59 -1.09 2.51", "H 4.54 -3.14 3.24"], "nearest_atoms_of_the_slab": ["Si 0.00 0.00 0.00", "Si 1.88 -3.25 0.00", "Si 3.75 0.00 -0.01", "Si 5.63 -3.25 -0.01", "Si 7.50 0.00 0.00", "Co 0.00 -2.17 -0.66", "Co 3.75 -2.17 -0.67", "Co 5.63 1.08 -0.66", "Co 1.88 1.08 -0.67", "Co 7.51 -2.17 -0.66"]}}, "as_the_other_functionals_relaxed_it": {"rev-vdW-DF2": {"lattice_longer_by_percent": 0.8, "distance_from_its_Si_to_Si_ang": 3.83}, "vdW-DF2": {"lattice_longer_by_percent": 3.1, "distance_from_its_Si_to_Si_ang": 4.13}}, "orbital_levels_from_the_vacuum_eV": {"about": "An empty level within 1.2 eV of the vacuum is left out.", "r²SCAN+rVV10": {"free_adsorbate": {"highest_filled": -7.5}}}, "runs_below": "They are those on the slab with its adsorbate, and any that ran out of memory. The references' had like inputs, and are left out with their warnings. The first steps were stopped after six on purpose, which the DFT code can call a failure.", "run_times": ["relaxations with a learned potential, and not DFT (89 atoms): 12 s on one shared H100.", "search for poses with the learned potential PET-MAD-S 1.6.0 and D3 (89 atoms): 961 s on 16 vCPUs (Intel Xeon).", "r²SCAN+rVV10 first steps from several poses in the DFT code, 3 runs (89 atoms): 993 to 1,313 s each on 8 vCPUs (AMD EPYC).", "r²SCAN+rVV10 relaxation, 2 runs (89 atoms): 157 to 283 s each on 8 vCPUs (AMD EPYC).", "r²SCAN+rVV10 single point, 3 runs (89 atoms): 393 to 529 s each on 8 vCPUs (AMD EPYC).", "rev-vdW-DF2 relaxation, 2 runs (89 atoms): 190 to 262 s each on 8 vCPUs (AMD EPYC).", "rev-vdW-DF2 single point, 2 runs (89 atoms): 76 to 115 s each on 8 vCPUs (AMD EPYC).", "vdW-DF2 relaxation, 2 runs (89 atoms): 350 to 493 s each on 8 vCPUs (AMD EPYC).", "vdW-DF2 single point, 2 runs (89 atoms): 98 to 104 s each on 8 vCPUs (AMD EPYC)."]}